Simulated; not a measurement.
{"formula": "PrBi2O4I", "space_group": "P4/mmm", "property": "lattice thermal conductivity", "of": {"temperature_K": 600}, "method": {"name": "the phonons' Boltzmann equation with three-phonon, four-phonon and isotope scattering, and wave-like tunnelling between branches, on forces from r²SCAN", "program": "Our DFT code, phono3py 4.13 and FourPhonon 1.3, with our own scripts for the force constants", "known_error": "In our test of r²SCAN near 300 K on 7 crystals with such strongly damped phonons, it was typically a factor of 1.4 from the measured value, and mostly too low."}, "notes": ["The conductivity is a mean over directions, for the perfect lattice as it is at 0 K, whether or not that survives to this temperature.", "The force constants were fitted to the forces in 90 randomly displaced supercells, with Born charges found by perturbation theory in our DFT code with r²SCAN.", "The strongest bonds set the cubic forces' share, which says little of a loosely held atom.", "The carriers' medians are weighted by the heat that each mode carries, and that of the free path needn't be the product of the other two. These medians follow whichever modes still carry the heat, so more scattering can raise them.", "The carriers' speed along a direction is only its part that way, and the figures that name no direction are of the mean.", "Branches are counted from the lowest at each wavevector.", "The phonons' mesh has 1,125 wavevectors, and a listed mode's share of the heat is that of all its equivalent wavevectors together. The modes nearest Γ also stand for the longer waves that the mesh misses, so their shares, and those of the lowest frequencies, depend on the mesh. The four-phonon rates are sampled at random, so the lifetime and share of a mode that is scattered mostly that way can be far off.", "Tunnelling between branches is in the conductivity, and is left out of the shares of the heat and of the medians.", "The 4f levels of Pr, which scatter phonons and hold heat in a real crystal, are left out.", "Wavevectors q are in the reciprocal axes of the conventional cell.", "The vibrations are calculated without spin–orbit coupling, which can shift them with such heavy atoms.", "Our tests of these vibrations against measurement had no crystal with a partly filled 4f shell in the core.", "The remaining notes are on the crystal's structure and ground state.", "Pr is calculated as trivalent, with its 4f electrons held in the core, so their moment and levels are left out. Its PAW file is pslibrary's, regenerated with an added f projector that was set by agreement with VASP.", "Pr's filled 4f level can really lie above the anions' bands, and narrow the gap greatly.", "The gap in r²SCAN is typically 20 to 30% too narrow, by our tests.", "With spin–orbit coupling a gap in r²SCAN is usually too narrow, so it needn't be nearer the real one than the gap without.", "The ground state's values with spin–orbit coupling are our DFT code's without it, plus the changes that VASP finds in r²SCAN, since our DFT code can't add it with our PAW files that hold 4f electrons in the core."], "caution": "Some of these results are doubtful; see the notes after them.", "structure": {"cell": {"a": 3.993, "c": 9.766}, "sites": [["Pr", "1a", 0, 0, 0], ["Bi", "2h", 0.5, 0.5, 0.2598], ["O", "4i", 0, 0.5, 0.1519], ["I", "1b", 0, 0, 0.5]], "relaxed_in": "r²SCAN", "starting_structure": "a measured one from the Crystallography Open Database"}, "values": {"conductivity_W_per_m_K": 2.4, "conductivity_by_axis_W_per_m_K": {"a": 3.2, "b": 3.2, "c": 0.68}, "isotopically_pure_conductivity_W_per_m_K": 2.4, "conductivity_in_100_nm_grains_W_per_m_K": 2.1, "conductivity_by_axis_within_one_100_nm_grain_W_per_m_K": {"a": 2.8, "b": 2.8, "c": 0.53}, "frequency_below_which_heat_is_carried_in_100_nm_grains_cm-1": {"50%": 69, "90%": 302}, "percent_of_heat_by_the_lowest_three_branches_in_100_nm_grains": 47, "lattice_thermal_diffusivity_mm2_per_s": 1.2, "isochoric_heat_capacity_MJ_per_m3_K": 2.05, "heat_carriers": {"median_free_path_nm": 6.2, "median_speed_km_per_s": 2.0, "median_lifetime_ps": 4.0, "percent_of_heat_capacity_that_carries_half_the_heat": 4.3}, "heat_carriers_along_the_best_direction": {"median_speed_km_per_s": 1.6, "median_lifetime_ps": 3.7, "percent_of_heat_capacity_that_carries_half_the_heat": 3.4}, "heat_carriers_along_the_worst_direction": {"median_speed_km_per_s": 1.7, "median_lifetime_ps": 14, "percent_of_heat_capacity_that_carries_half_the_heat": 0.09}, "frequency_below_which_heat_is_carried_cm-1": {"50%": 63, "90%": 286}, "percent_of_heat_by_frequency_cm-1": {"0 to 50": 41, "50 to 100": 35, "100 to 150": 7, "150 to 200": 3, "200 to 250": 1, "250 to 300": 3, "300 to 350": 4, "over 350": 5}, "percent_of_heat_by_branch": {"1": 14, "2": 23, "3": 17, "4": 5, "5": 6, "6": 5, "7 to 24": 30}, "modes_that_carry_the_most_heat": [{"branch": 2, "at": "q = (1/15, 0, 0)", "equivalent_wavevectors": 4, "frequency_cm-1": 16, "speed_km_per_s": 2.7, "lifetime_ps": 85, "percent_of_heat": 4.9}, {"branch": 3, "at": "q = (1/15, 0, 0)", "equivalent_wavevectors": 4, "frequency_cm-1": 24, "speed_km_per_s": 4.3, "lifetime_ps": 20, "percent_of_heat": 2.8}, {"branch": 1, "at": "q = (1/15, 0, 1/5)", "equivalent_wavevectors": 8, "frequency_cm-1": 19, "speed_km_per_s": 2.0, "lifetime_ps": 33, "percent_of_heat": 2.1}, {"branch": 3, "at": "q = (1/15, 0, 1/5)", "equivalent_wavevectors": 8, "frequency_cm-1": 30, "speed_km_per_s": 3.2, "lifetime_ps": 12, "percent_of_heat": 1.9}, {"branch": 2, "at": "q = (1/15, 1/15, 0)", "equivalent_wavevectors": 4, "frequency_cm-1": 18, "speed_km_per_s": 2.2, "lifetime_ps": 45, "percent_of_heat": 1.5}, {"branch": 3, "at": "q = (1/15, 1/15, 1/5)", "equivalent_wavevectors": 8, "frequency_cm-1": 39, "speed_km_per_s": 3.5, "lifetime_ps": 9.5, "percent_of_heat": 1.5}, {"branch": 2, "at": "q = (2/15, 1/15, 1/5)", "equivalent_wavevectors": 16, "frequency_cm-1": 32, "speed_km_per_s": 2.1, "lifetime_ps": 14, "percent_of_heat": 1.5}, {"branch": 3, "at": "q = (1/15, 1/15, 0)", "equivalent_wavevectors": 4, "frequency_cm-1": 36, "speed_km_per_s": 4.0, "lifetime_ps": 13, "percent_of_heat": 1.4}], "heat_capacity_weighted_anharmonic_linewidth_percent_of_frequency": 7.6, "cubic_forces_at_classical_thermal_displacements_percent_of_harmonic": 23, "four_phonon_percent_of_heat_carrying_phonons_scattering": 23, "tunnelling_percent_of_conductivity": 13}, "ground_state": {"method": "r²SCAN", "program": "our DFT code", "energy_above_hull_meV_per_atom": 0, "magnetic_order_without_4f_moments": "none"}, "notes_on_the_results": {"notes": ["The conductivity would be 44% higher without four-phonon scattering, and 1% lower in the relaxation-time approximation.", "Our own correction for the longest sound waves, which phono3py's mesh samples poorly, gives 7% of the conductivity.", "The grains' walls are taken to scatter every phonon. The conductivity in grains includes 0.31 W/(m K) of tunnelling, which was calculated again with the walls' scattering added to the modes' widths. The values by axis within one grain include tunnelling.", "Tunnelling isn't calculated again for the mean values without four-phonon scattering and with one isotope of each element, but is held at 0.31 W/(m K).", "By the fitted force constants, the lowest optical mode at Γ is 50 cm⁻¹, moving the atoms mostly perpendicular to c, with 82% of its kinetic energy on I and 17% on Bi; and the lowest mode of the waves that double the cell, at Z, is 26 cm⁻¹, moving the atoms mostly perpendicular to c, with 71% of its kinetic energy on Bi and 21% on Pr. Under 40 cm⁻¹ the fit can be off by tens of cm⁻¹, and can hide a weak instability. A mode can be low because its atoms are heavy, so these shares needn't show which atom is held most loosely.", "At 600 K its phonons are strongly damped. Heat then also shifts their frequencies, which is left out, and can change the value by a third or more.", "A separate calculation of its harmonic spectrum, by frozen waves, found no imaginary mode at its own wavevectors.", "The remaining notes are on the crystal's structure and ground state.", "The ground state's band edges weren't searched for again with spin–orbit coupling, so its gap with that may be too wide."]}, "run_times": {"this_property": ["Drawing of randomly displaced supercells: 1 s on 4 vCPUs (AMD EPYC).", "Our DFT code, r²SCAN single point, 82 runs: from 15 s (24 atoms, 12 k-points) to 46 s (40 atoms, 8 k-points) on 4 vCPUs (AMD EPYC), summing to 42 min.", "Our DFT code, r²SCAN single point, 12 runs: from 9 s (24 atoms, 36 k-points) to 26 s (40 atoms, 3×3×3 k-mesh) on 16 vCPUs (AMD EPYC), summing to 3.2 min.", "Our DFT code, r²SCAN DFPT permittivity and Born charges with their ground state (8 atoms, 100 k-points, 400-point k-mesh for the field's response in a reduced basis, 864-point k-mesh for the sum of the electric susceptibility): 2.2 min on 4 vCPUs (AMD EPYC).", "phono3py and FourPhonon, phonon Boltzmann transport with three-phonon scattering and randomly sampled four-phonon processes, after a fit of force constants to given forces (8 atoms, 1,125 three-phonon q-points): 2.6 min on 16 vCPUs (Intel Xeon).", "Together these used 4.5 vCPU-hours."]}}